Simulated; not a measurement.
{"material": "amorphous Si₇₀Ca₃₀ oxide", "nominal_atomic_percent": {"Ca": 11.11, "O": 62.96, "Si": 25.93}, "how_its_cells_were_made": "The learned potential PET-MAD-S 1.6 cooled 6 melts of about 100 atoms (starting temperature 3900 to 4500 K) at 85 to 98 K/ps, with its pressure corrected to DFT's, to 45% of their starting temperature, and then to 300 K in a few ps. VASP, in r²SCAN+rVV10 without spin, then relaxed each glass's atoms and volume at 0 K. Springs kept the hot anions from pairing. So fast a quench leaves more disorder than a real glass has, and the composition may really crystallise or unmix.", "cell": "Number 3 of 6. One cell's values scatter about the glass's.", "atoms_in_the_cell": {"Ca": 11, "O": 63, "Si": 26}, "structure": {"method": "A learned potential's quench, last relaxed in r²SCAN+rVV10 by our DFT code.", "cubic_cell_side_angstrom": 11.09, "positions_angstrom": {"Ca": [[5.65, 8.4, 8.65], [1.04, 6.83, 3.08], [2.8, 4.73, 4.97], [1.8, 0.84, 6.51], [10.7, 10.44, 8.98], [7.83, 5.01, 8.72], [6.4, 0.28, 9.9], [2.38, 2.57, 9.78], [10.35, 9.0, 5.87], [10.87, 4.36, 7.27], [1.11, 5.95, 10.54]], "O": [[9.39, 6.43, 1.86], [8.55, 2.14, 1.77], [4.82, 3.15, 9.57], [3.61, 4.94, 2.29], [10.63, 0.32, 6.76], [2.87, 6.97, 4.36], [6.56, 10.11, 7.69], [3.8, 2.81, 0.77], [6.19, 6.43, 7.74], [8.8, 0.53, 9.65], [8.08, 0.95, 6.6], [6.24, 9.19, 10.72], [5.73, 0.43, 5.49], [10.2, 7.26, 4.28], [3.99, 0.48, 10.23], [1.35, 5.67, 6.46], [2.23, 7.14, 8.55], [4.8, 2.78, 4.58], [6.46, 1.38, 3.12], [9.69, 8.46, 8.29], [7.26, 3.32, 5.04], [5.83, 3.88, 7.39], [9.96, 2.35, 8.2], [9.0, 4.9, 3.99], [10.26, 5.82, 8.91], [0.97, 4.72, 3.63], [1.64, 4.12, 0.54], [9.7, 2.75, 5.66], [8.46, 8.76, 1.1], [8.04, 3.15, 9.8], [10.51, 0.28, 1.57], [5.52, 4.77, 0.44], [8.34, 6.89, 10.28], [2.07, 7.34, 0.93], [1.67, 0.48, 8.95], [8.73, 4.91, 6.65], [5.27, 8.11, 4.56], [10.51, 7.69, 10.78], [1.26, 2.62, 5.17], [4.03, 0.56, 3.45], [10.35, 2.27, 10.95], [7.58, 7.15, 3.7], [0.58, 9.1, 2.02], [10.17, 10.17, 4.02], [7.29, 11.06, 1.03], [5.91, 1.42, 7.94], [3.13, 9.61, 1.97], [1.43, 0.07, 3.31], [3.72, 8.14, 6.64], [3.43, 2.37, 7.5], [3.04, 9.61, 4.65], [1.26, 9.29, 7.12], [6.25, 2.14, 0.53], [5.38, 5.26, 5.28], [10.84, 2.59, 2.68], [5.46, 6.83, 2.17], [2.31, 2.72, 2.82], [1.77, 4.56, 8.82], [3.76, 5.39, 7.23], [6.1, 4.39, 2.92], [3.4, 9.47, 8.75], [6.3, 9.18, 2.44], [1.83, 9.8, 10.79]], "Si": [[9.58, 1.53, 6.76], [7.0, 9.47, 1.0], [5.26, 1.24, 4.18], [1.93, 8.92, 1.07], [2.79, 10.68, 9.73], [10.12, 1.85, 1.45], [4.9, 2.67, 8.0], [5.16, 5.28, 1.95], [5.18, 3.22, 0.04], [2.72, 3.7, 1.62], [9.73, 7.27, 9.32], [5.93, 3.95, 4.46], [2.91, 10.51, 3.29], [9.13, 7.41, 0.59], [6.17, 7.81, 3.26], [2.26, 5.67, 7.76], [3.7, 8.15, 5.0], [2.52, 8.54, 7.7], [7.15, 1.43, 1.68], [0.01, 10.46, 2.8], [9.2, 2.08, 9.72], [9.06, 6.47, 3.53], [8.69, 4.03, 5.33], [6.6, 0.37, 6.87], [5.34, 5.37, 6.94], [0.94, 3.1, 3.66]]}}, "density": {"method": "The volume that VASP's r²SCAN+rVV10 gave after the learned potential's quench.", "known_error": "It was 4% from the measured density (root mean square) in 45 oxide glasses and dense films.", "g_per_cm3": 2.65}, "thermal_conductivity": {"method": "Calculated by the harmonic theory of Allen and Feldman, in r²SCAN+rVV10 without spin, by our plane-wave PAW DFT code. That relaxed the cell's atoms again at its volume, to 0.003 eV/Å, and found its force constants by perturbation theory, at 500 eV and Γ. They were interpolated to 4×4×4 wavevectors, with the long-ranged forces of the Born charges. A mode's diffusivity sums its couplings to the others by the heat flux, and we gave that sum's delta function a Gaussian's standard deviation of 1.3 meV, which is four spacings of the lower half of the modes. The modes have Bose–Einstein statistics, and the structure is frozen at every temperature. Anharmonicity, the long free paths of sound waves, any electrons' heat and a film's interfaces are left out.", "known_error": "It usually reads low, and it failed its check on films. For about 55 bulk oxide glasses at room temperature, it gave a median 0.8 of the measured value, and 0.65 to 1.1 for eight in ten. About a quarter of those were measured as diffusivities, which we multiplied by our own heat capacities. For 19 oxide and nitride films the median was 0.8 too, but that range was 0.5 to 1.6, and it predicted the changes between one laboratory's films no better than assuming none. In–Zn and In–Ga–Zn oxides read 0.45 to 0.75, and no oxide of Hf or Zr could be checked. Other temperatures are nearly unchecked, and the cold values can be much lower still, as Si₃N₄'s was at 100 K.", "at_300_k_w_per_m_k": 0.832, "along_x_y_and_z_at_300_k_w_per_m_k": [0.757, 0.824, 0.913], "by_temperature_w_per_m_k": {"100 K": 0.446, "150 K": 0.602, "200 K": 0.705, "250 K": 0.778, "300 K": 0.832, "400 K": 0.905, "500 K": 0.95, "600 K": 0.98}}, "dielectric_response": {"method": "Perturbation theory in r²SCAN+rVV10 by our DFT code, on a shifted 2×2×2 mesh, with the ions' part from the harmonic modes at Γ. One soft mode can dominate that part in a cell.", "known_error": "These weren't themselves checked against measurements. In 356 oxide cells both constants were a median 2% above those of a method in VASP, whose static constant erred by about 25% against measured oxides. That one was 1.6 to 1.8 times too high for five of nine films with much La or Zr, and only 0.4 to 0.6 of the four highest measured constants, those of Nb₂O₅, SrTa₂O₆, LaLuO₃ and a bismuth borate.", "electronic_dielectric_constant": 2.51, "static_dielectric_constant": 6.71, "mean_born_charges_e": {"Ca": 2.34, "O": -1.71, "Si": 3.15}}, "run_times": ["r²SCAN+rVV10 relaxation, perturbation theory with a field and Allen–Feldman sums in our DFT code (100 atoms): 398 s on 16 vCPUs (AMD EPYC)."]}